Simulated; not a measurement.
{"material": "amorphous Ti₃₈Nb₂₉Si₁₇Al₁₆ oxide", "nominal_atomic_percent": {"Al": 5.22, "Nb": 9.46, "O": 67.37, "Si": 5.55, "Ti": 12.4}, "how_its_cells_were_made": "The learned potential PET-MAD-S 1.6 cooled 6 melts of about 100 atoms (starting temperature 3400 to 4000 K) at 75 to 89 K/ps, with its pressure corrected to DFT's, to 45% of their starting temperature, and then to 300 K in a few ps. VASP, in r²SCAN+rVV10 without spin, then relaxed each glass's atoms and volume at 0 K. Springs kept the hot anions from pairing. So fast a quench leaves more disorder than a real glass has, and the composition may really crystallise or unmix.", "cell": "Number 6 of 6. One cell's values scatter about the glass's.", "atoms_in_the_cell": {"Al": 6, "Nb": 10, "O": 68, "Si": 5, "Ti": 12}, "structure": {"method": "A learned potential's quench, last relaxed in r²SCAN+rVV10 by our DFT code.", "cubic_cell_side_angstrom": 10.956, "positions_angstrom": {"Al": [[10.36, 8.71, 10.23], [10.66, 6.37, 1.49], [5.45, 5.73, 7.11], [9.85, 4.38, 4.26], [1.13, 5.83, 3.84], [9.45, 10.6, 1.79]], "Nb": [[4.39, 5.15, 0.68], [8.28, 3.97, 7.05], [4.67, 0.6, 7.09], [0.83, 3.89, 7.09], [1.01, 7.49, 6.87], [1.23, 10.63, 4.05], [3.45, 3.51, 8.96], [2.51, 2.77, 2.74], [8.0, 2.69, 2.23], [2.12, 9.69, 9.02]], "O": [[8.3, 3.69, 0.73], [1.46, 6.97, 5.15], [10.63, 10.53, 3.03], [4.16, 7.76, 4.02], [7.68, 3.16, 8.96], [5.3, 3.46, 10.53], [1.98, 9.44, 2.4], [8.82, 7.0, 1.39], [7.65, 8.32, 6.93], [3.82, 3.5, 1.44], [3.75, 1.12, 2.12], [10.6, 5.1, 0.22], [8.75, 4.85, 5.53], [8.18, 5.52, 9.92], [3.15, 5.09, 10.32], [8.8, 1.18, 1.31], [8.59, 8.01, 4.5], [9.91, 4.15, 8.07], [6.0, 5.86, 10.91], [9.95, 10.24, 0.09], [6.13, 1.87, 1.87], [6.57, 3.18, 5.93], [4.92, 4.71, 8.43], [5.16, 7.28, 7.81], [7.11, 5.31, 7.65], [2.73, 3.88, 7.15], [8.72, 2.04, 6.25], [4.55, 2.17, 8.07], [0.89, 5.88, 7.7], [5.04, 10.2, 3.49], [8.9, 10.37, 5.82], [5.08, 0.11, 10.93], [1.4, 6.66, 2.26], [2.74, 8.9, 10.55], [6.6, 0.62, 6.79], [3.88, 7.13, 1.38], [4.81, 5.41, 2.8], [10.2, 2.33, 10.25], [2.73, 9.75, 4.86], [0.48, 10.66, 5.76], [2.5, 8.37, 7.58], [0.31, 2.13, 6.83], [3.17, 2.11, 10.32], [1.75, 1.45, 3.94], [1.26, 0.32, 9.88], [1.43, 3.35, 9.13], [7.08, 4.1, 3.27], [9.45, 2.92, 3.4], [6.29, 7.54, 2.52], [8.11, 9.59, 2.2], [8.87, 7.97, 9.78], [6.49, 8.68, 10.64], [10.22, 8.13, 6.51], [0.27, 7.86, 0.53], [0.37, 4.45, 5.31], [9.74, 0.28, 8.41], [10.38, 5.64, 3.17], [5.53, 10.06, 8.61], [3.08, 10.87, 7.85], [2.06, 4.38, 3.43], [5.25, 5.53, 5.44], [5.01, 9.42, 5.99], [1.33, 2.41, 1.31], [0.41, 8.89, 8.82], [7.0, 1.31, 4.15], [7.48, 0.18, 10.01], [4.39, 2.89, 3.87], [4.39, 1.0, 5.34]], "Si": [[4.79, 7.03, 2.76], [8.85, 8.75, 5.93], [6.17, 10.18, 10.14], [7.2, 1.66, 5.72], [4.23, 9.29, 4.56]], "Ti": [[1.22, 2.02, 10.44], [8.0, 7.99, 2.81], [4.68, 1.77, 0.64], [5.6, 4.21, 4.29], [5.17, 1.08, 3.48], [5.97, 8.73, 7.37], [7.69, 7.19, 10.78], [2.08, 8.14, 1.28], [6.57, 4.47, 9.5], [9.18, 0.72, 10.09], [9.49, 4.17, 10.22], [10.07, 0.62, 6.67]]}}, "density": {"method": "The volume that VASP's r²SCAN+rVV10 gave after the learned potential's quench.", "known_error": "It was 4% from the measured density (root mean square) in 45 oxide glasses and dense films.", "g_per_cm3": 3.65}, "thermal_conductivity": {"method": "Calculated by the harmonic theory of Allen and Feldman, in r²SCAN+rVV10 without spin, by our plane-wave PAW DFT code. That relaxed the cell's atoms again at its volume, to 0.003 eV/Å, and found its force constants by perturbation theory, at 500 eV and Γ. They were interpolated to 4×4×4 wavevectors, with the long-ranged forces of the Born charges. A mode's diffusivity sums its couplings to the others by the heat flux, and we gave that sum's delta function a Gaussian's standard deviation of 1.2 meV, which is four spacings of the lower half of the modes. The modes have Bose–Einstein statistics, and the structure is frozen at every temperature. Anharmonicity, the long free paths of sound waves, any electrons' heat and a film's interfaces are left out.", "known_error": "It usually reads low, and it failed its check on films. For about 55 bulk oxide glasses at room temperature, it gave a median 0.8 of the measured value, and 0.65 to 1.1 for eight in ten. About a quarter of those were measured as diffusivities, which we multiplied by our own heat capacities. For 19 oxide and nitride films the median was 0.8 too, but that range was 0.5 to 1.6, and it predicted the changes between one laboratory's films no better than assuming none. In–Zn and In–Ga–Zn oxides read 0.45 to 0.75, and no oxide of Hf or Zr could be checked. Other temperatures are nearly unchecked, and the cold values can be much lower still, as Si₃N₄'s was at 100 K.", "at_300_k_w_per_m_k": 0.938, "along_x_y_and_z_at_300_k_w_per_m_k": [0.914, 0.903, 0.997], "by_temperature_w_per_m_k": {"100 K": 0.455, "150 K": 0.639, "200 K": 0.771, "250 K": 0.867, "300 K": 0.938, "400 K": 1.03, "500 K": 1.09, "600 K": 1.12}}, "dielectric_response": {"method": "Perturbation theory in r²SCAN+rVV10 by our DFT code, on a shifted 2×2×2 mesh, with the ions' part from the harmonic modes at Γ. One soft mode can dominate that part in a cell.", "known_error": "These weren't themselves checked against measurements. In 356 oxide cells both constants were a median 2% above those of a method in VASP, whose static constant erred by about 25% against measured oxides. That one was 1.6 to 1.8 times too high for five of nine films with much La or Zr, and only 0.4 to 0.6 of the four highest measured constants, those of Nb₂O₅, SrTa₂O₆, LaLuO₃ and a bismuth borate.", "electronic_dielectric_constant": 4.02, "static_dielectric_constant": 16.9, "mean_born_charges_e": {"Al": 3.3, "Nb": 5.87, "O": -2.27, "Si": 4.01, "Ti": 4.67}}, "run_times": ["r²SCAN+rVV10 relaxation, perturbation theory with a field and Allen–Feldman sums in our DFT code (101 atoms): 511 s on 16 vCPUs (AMD EPYC)."]}